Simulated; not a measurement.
{"kind": "a ferroelectric domain wall's energy and its barrier to moving", "material": "Hf₀.₅Zr₀.₅O₂ (ordered, in planes that alternate along c)", "phase": "the polar orthorhombic phase (Pca2₁), with its long axis a, its polar and spacer layers of oxygen stacked along b, and its polar axis c. Its non-polar parent is taken as the cubic fluorite", "condition": "a bulk crystal strained across its polar axis, by +1% in both directions, with c relaxed, as in a film", "wall": "180° wall on (010), with the tetragonal pattern reversed and the polar layers shifted by half a cell", "domains": "B is A under the operation (−a,−b,−c) about a cation's site of the cubic fluorite. The tetragonal pattern is the oxygen columns' alternating shift along a.", "route": "As the wall moves, each oxygen stays within its own tetrahedron of cations.", "method": "Plane-wave PAW DFT at 0 K, with no applied field and no zero-point energy, in our DFT code, whose builds are named with the runs below. The main method is r²SCAN+rVV10, on whose forces the structures were relaxed. The periodic cell has 132 sites and two walls, and is 56 Å long. Its first two vectors are the single domain's, and its third was free, under that domain's own stress, so that the energies are enthalpies. The two domains were joined at a plane and relaxed. After a first, narrower search, the learned potential PET-MAD relaxed 180 shaken or shifted copies of one wall, in 2 rounds that each began from the lowest form so far. DFT relaxed 3 forms, that of the first search included, each with the second wall made an image of the first, and the wall's energy is half of the cell's excess. A form was barred if it changed the middle of a domain, moved the wall, left over 11.5 Å with no polar row, had a monoclinic layer or reversed the polarisation more than once. The step is a climbing elastic band of 18 images, on which one wall moves by 5.09 Å to its next like place, everywhere at once. PET-MAD relaxed 12 starting paths, and DFT 2 of them, with steps that the potential proposed. For those starts and steps, a rough term for long-range electric fields was added to the potential. r²SCAN and PBEsol each relaxed the main method's form again, on its own relaxed crystal's lattice, and its band too if that form lasted. The values in LDA and HSE06 are single points on the main method's structures, stretched to each one's own lattice, which tend to agree better than separate relaxations would. Our DFT code's energies are on a 4×4×1 k-mesh through Γ, where the relaxations had it shifted, at a cutoff of 540 eV (510 in HSE06). Its search for lower electronic states was on for each of those points, which were closed shells, without spin. A real wall moves far more easily, by small nuclei and with the help of heat.", "numerical_checks": "In a few early wurtzites and PbTiO₃, VASP's wall energies and barriers on the same structures lay within 3% of these. In 19 walls a search three times as wide changed no energy by over 0.1%, and lowered no barrier by over 3.4 mJ/m² (7%). In short cells of 17 wurtzites and PbTiO₃ the RPA's wall energies lay 3 to 14% over r²SCAN's, and its barriers within 9%. In AgI, CuI and CuBr its energies were 25 to 290% higher, and its barriers up to 41%. In nine fluorites its energies lay within 3%, but for the Pbca wall's, which were about 10 mJ/m² (35 to 71%) lower, and its barriers were up to 54% higher. In longer cells GaN's values moved by under 1%, and the energy and barrier of PbTiO₃'s 90° wall by 1.5 and 11%.", "series": ["The 180° wall on (010), with the tetragonal pattern reversed and the polar layers shifted by half a cell, moving so that each oxygen stays within its own tetrahedron of cations, in bulk Hf₀.₅Zr₀.₅O₂ (ordered, in planes that alternate along c) that is strained across its polar axis, changing the biaxial strain"], "lab_check": "No measured wall energy, barrier or binding energy was found for HfO₂ or ZrO₂, so these values are unchecked. Of the first twelve 180° walls calculated in Hf₀.₅Zr₀.₅O₂, the main method's lowest is the one that is locally Pbca, which is the one that has been imaged (PMC8814215). That is a weak test, since earlier calculations agree. A preprint's line scans find more La at two of HfO₂'s walls than in the domains (arXiv:2603.15041), and our mark, set beforehand, was that La paired with a vacancy binds by over 0.05 eV at more than half of the walls. It does so at four of the six that were calculated, one of them by only 0.07 eV, and the other two give no binding, since the vacancy hops. That too is weak, as it tests only a sign, and our rule for telling a hop was settled after those runs.", "doubts": ["A step of this wall has several routes, often within about a tenth of each other, which the methods rank differently. All follow the main method's here, so another's own barrier can be lower, the LDA's perhaps by a third."], "barrier_to_one_step_mJ_per_m2": {"r²SCAN+rVV10": 370.8, "r²SCAN": 344.5, "PBEsol": 355.0, "LDA": 408.1, "HSE06": 333.5}, "frame": "The wall lies in the xy plane, with the domain A above it and B below, and a step moves it upwards, so that B grows. From the non-polar parent, A's cations are shifted against its anions towards +x, and B's towards −x, and at a 90° wall both towards +z as well. A row is a line of atoms along x.", "in_r²SCAN+rVV10": {"single_domain": {"lattice_Å": {"a": 5.303, "b": 5.089, "c": 5.032}, "tensile_stress_GPa": {"a": 4.4, "b": 4.6, "c": 0.0}, "change_of_polarisation_as_the_wall_passes_by_Berry_phases_µC_per_cm2": 100.6}, "expansion_across_the_wall_pm": 4, "offset_of_A's_cation_lattice_from_B's_along_x_and_y_pm": [-16, 6], "form": "The wall has split in two. The polarisation reverses across one spacer layer, as in the antipolar phase (Pbca), and the extra layer lies within one domain, between polar layers of the same sign.", "rows_across_the_wall": {"columns": "element, height above the wall (Å), shift along x (Å) from the middle of its four cations in the cubic parent", "rows": ["O -8.9 0.559", "O -8.9 0.561", "O -6.4 0.001", "O -6.4 0.000", "O -3.9 0.590", "O -3.9 0.601", "O -1.3 0.015", "O -1.3 -0.018", "O 1.2 -0.568", "O 1.2 -0.530", "O 3.8 0.000", "O 3.8 -0.057", "O 6.3 -0.188", "O 6.3 -0.025", "O 8.9 -0.453", "O 8.9 -0.487"]}, "bonds_and_charges": {"about": "An ion's neighbours are the counter-ions within 1.27 times the mean of its three shortest bonds.", "in_a_domain": {"Hf": {"ions_by_number_of_neighbours": {"7": 2}, "shortest_mean_longest_bond_Å": [2.042, 2.154, 2.265], "least_and_most_Bader_charge": [2.73, 2.73]}, "Zr": {"ions_by_number_of_neighbours": {"7": 2}, "shortest_mean_longest_bond_Å": [2.04, 2.169, 2.275], "least_and_most_Bader_charge": [2.69, 2.69]}, "O": {"least_and_most_Bader_charge": [-1.36, -1.34]}}, "within_2.9_Å_of_the_wall": {"Hf": {"ions_by_number_of_neighbours": {"7": 3}, "shortest_mean_longest_bond_Å": [2.031, 2.155, 2.344], "least_and_most_Bader_charge": [2.73, 2.73]}, "Zr": {"ions_by_number_of_neighbours": {"7": 3}, "shortest_mean_longest_bond_Å": [2.028, 2.171, 2.355], "least_and_most_Bader_charge": [2.69, 2.7]}, "O": {"least_and_most_Bader_charge": [-1.37, -1.34]}}, "the_same_at_the_top_of_the_step": {"O": {"least_and_most_Bader_charge": [-1.38, -1.33]}, "Hf": {"ions_by_number_of_neighbours": {"6": 1, "7": 1}, "shortest_mean_longest_bond_Å": [2.037, 2.135, 2.283], "least_and_most_Bader_charge": [2.72, 2.72]}, "Zr": {"ions_by_number_of_neighbours": {"6": 1, "7": 1}, "shortest_mean_longest_bond_Å": [2.006, 2.159, 2.404], "least_and_most_Bader_charge": [2.7, 2.7]}}}, "step": {"wall's_area_in_the_cell_Å2": 26.7, "images'_energies_meV": [0, 110, 179, 253, 188, 317, 462, 618, 509, 528, 522, 524, 588, 448, 318, 211, 177, 170, 61, -1], "share_of_the_step's_dipole_by_formal_charges": [0.0, -0.05, -0.11, -0.02, 0.1, 0.07, 0.09, 0.18, 0.41, 0.46, 0.49, 0.63, 0.77, 0.87, 0.91, 0.9, 0.89, 0.92, 0.98, 1.0], "furthest_move": "O, by 1.73 Å", "order": "The cell's 2 moving rows go partly out of step."}}, "in_r²SCAN": {"lattice_Å": {"a": 5.318, "b": 5.101, "c": 5.049}, "tensile_stress_GPa": {"a": 4.2, "b": 4.5, "c": 0.0}, "change_of_polarisation_as_the_wall_passes_by_Berry_phases_µC_per_cm2": 95.7}, "in_PBEsol": {"lattice_Å": {"a": 5.295, "b": 5.084, "c": 5.024}, "tensile_stress_GPa": {"a": 4.3, "b": 4.4, "c": 0.0}, "change_of_polarisation_as_the_wall_passes_by_Berry_phases_µC_per_cm2": 101.8}, "band_edges": {"about": "On the k-mesh, with the potentials lined up in the middles of the domains.", "r²SCAN+rVV10": {"gap_of_a_single_domain_eV": 4.495, "gap_of_the_cell_with_walls_eV": 4.219, "shifts_of_its_valence_and_conduction_edges_eV": [0.15, -0.12]}, "HSE06": {"gap_of_a_single_domain_eV": 5.604, "gap_of_the_cell_with_walls_eV": 5.31, "shifts_of_its_valence_and_conduction_edges_eV": [0.16, -0.13]}}, "structure_in_r²SCAN+rVV10": {"about": "The atoms within 5.5 Å of the plane where the domains were joined, in Å.", "cell": [[5.032, 0.0, 0.0], [0.0, 5.303, 0.0], [-0.002, 0.0, 56.068]], "atoms": ["Hf 0.096 -0.190 -5.269", "Zr 2.613 2.803 -5.262", "O 1.926 1.972 -3.519", "O 4.451 0.692 -3.547", "O 1.936 4.621 -4.298", "O 4.464 3.344 -4.273", "Hf 0.068 2.455 -2.547", "Zr 2.583 0.155 -2.552", "O 1.319 1.253 -1.168", "O 3.850 1.356 -1.163", "O 1.286 4.017 -1.583", "O 3.818 3.895 -1.580", "Hf 0.040 -0.188 -0.200", "Zr 2.557 2.800 -0.194", "O 0.686 0.717 1.500", "O 3.215 1.948 1.525", "O 0.726 3.378 0.834", "O 3.249 4.596 0.799", "Hf -0.036 2.502 2.511", "Zr 2.479 0.117 2.504", "O 1.262 1.532 3.828", "O 3.785 1.091 3.849", "O 1.201 4.163 3.609", "O 3.731 3.762 3.613", "Hf 0.060 -0.051 4.970", "Zr 2.557 2.679 4.997"]}, "run_times": ["r²SCAN+rVV10 relaxation of the unit cell in our DFT code, with starts or steps proposed by the learned potential PET-MAD, and its Berry phases, 2 runs (12 atoms): 55 to 118 s each on 8 vCPUs (AMD EPYC).", "r²SCAN+rVV10 relaxations and elastic bands of a clean wall in our DFT code, with starts or steps proposed by the learned potential PET-MAD and a rough term for long-range fields (132 atoms): 9,869 s on 16 vCPUs (AMD EPYC).", "search for a wall's forms by the learned potential PET-MAD, with a rough term for long-range fields, 2 runs (132 atoms): 502 to 1,000 s each on 16 vCPUs (AMD EPYC, Intel Xeon).", "r²SCAN+rVV10 relaxation of a clean wall in our DFT code, with starts or steps proposed by the learned potential PET-MAD, 4 runs (132 atoms): 340 to 498 s each on 16 vCPUs (Intel Xeon).", "search for a wall's paths by the learned potential PET-MAD, with a rough term for long-range fields (132 atoms): 1,167 s on 16 vCPUs (Intel Xeon).", "r²SCAN+rVV10 elastic band of a clean wall in our DFT code, with starts or steps proposed by the learned potential PET-MAD and a rough term for long-range fields, 4 runs (132 atoms): 2,437 to 12,454 s each on 16 vCPUs (AMD EPYC, Intel Xeon, Intel Xeon 6975P-C).", "r²SCAN+rVV10 single points in our DFT code, with a search for lower electronic states (132 atoms): 1,170 s on 16 vCPUs (Intel Xeon 6975P-C).", "LDA relaxation of the unit cell in our DFT code, with starts or steps proposed by the learned potential PET-MAD, and its Berry phases, 2 runs (12 atoms): 55 to 94 s each on 8 vCPUs (AMD EPYC).", "LDA single points in our DFT code, with a search for lower electronic states (132 atoms): 377 s on 16 vCPUs (Intel Xeon 6975P-C).", "HSE06 relaxation of the unit cell in our DFT code, with starts or steps proposed by the learned potential PET-MAD, 2 runs (12 atoms): 60 to 105 s each on 8 vCPUs (AMD EPYC).", "HSE06 single points in our DFT code, with a search for lower electronic states (132 atoms): 154 s on one H100.", "r²SCAN relaxation of the unit cell in our DFT code, with starts or steps proposed by the learned potential PET-MAD, and its Berry phases, 2 runs (12 atoms): 61 to 97 s each on 8 vCPUs (AMD EPYC).", "r²SCAN relaxations and elastic bands of a clean wall in our DFT code, with starts or steps proposed by the learned potential PET-MAD and a rough term for long-range fields (132 atoms): 12,900 s on 16 vCPUs (AMD EPYC).", "r²SCAN relaxation of a clean wall in our DFT code, with starts or steps proposed by the learned potential PET-MAD, 2 runs (132 atoms): 214 to 410 s each on 16 vCPUs (Intel Xeon 6975P-C).", "r²SCAN elastic band of a clean wall in our DFT code, with starts or steps proposed by the learned potential PET-MAD and a rough term for long-range fields (132 atoms): 7,152 s on 16 vCPUs (Intel Xeon Platinum 8488C).", "r²SCAN single points in our DFT code, with a search for lower electronic states (132 atoms): 1,320 s on 16 vCPUs (AMD EPYC 9755).", "PBEsol relaxation of the unit cell in our DFT code, with starts or steps proposed by the learned potential PET-MAD, and its Berry phases, 2 runs (12 atoms): 62 to 91 s each on 8 vCPUs (AMD EPYC).", "PBEsol relaxations and elastic bands of a clean wall in our DFT code, with starts or steps proposed by the learned potential PET-MAD and a rough term for long-range fields (132 atoms): 6,894 s on 16 vCPUs (Intel Xeon).", "PBEsol relaxation of a clean wall in our DFT code, with starts or steps proposed by the learned potential PET-MAD, 2 runs (132 atoms): 204 to 209 s each on 16 vCPUs (Intel Xeon 6975P-C).", "PBEsol elastic band of a clean wall in our DFT code, with starts or steps proposed by the learned potential PET-MAD and a rough term for long-range fields (132 atoms): 3,433 s on 16 vCPUs (Intel Xeon 6975P-C).", "PBEsol single points in our DFT code, with a search for lower electronic states (132 atoms): 275 s on 16 vCPUs (Intel Xeon 6975P-C)."]}